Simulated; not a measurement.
{"material": "perovskite SrTiO₃ with 1 Al for Ti and 1 Ta for Ti in 8 formula units, in the lowest arrangement found, stress-free", "wanted": "its permittivity, soft modes and gap, as a capacitor's dielectric", "series": ["perovskite SrTiO₃ with 1 Al for Ti and 1 M for Ti in 8 formula units, in the lowest arrangement found, stress-free: M changes", "perovskite SrTiO₃ with 1 Al for Ti in 8 formula units, made neutral, in the lowest arrangement found, stress-free: what makes it neutral changes", "perovskite SrTiO₃ with n times 1 Al for Ti and 1 Ta for Ti, in the lowest arrangement found, stress-free: the share changes", "perovskite SrTiO₃ with 1 M for Ti and 1 Ta for Ti in 8 formula units, in the lowest arrangement found, stress-free: M changes", "perovskite ATiO₃ with 1 Al for Ti and 1 Ta for Ti in 8 formula units, in the lowest arrangement found, stress-free: A changes", "perovskite SrMO₃ with 1 Al for M and 1 Ta for M in 8 formula units, in the lowest arrangement found, stress-free: M changes"], "method": "Plane-wave PAW DFT in VASP 6.6.1 (a patched build, r10), at 0 K and without spin, in a neutral periodic cell, Sr₈Ti₆AlTaO₂₄. It has a cutoff of 600 eV, mostly the GW potentials, a correction for Pulay stress, and 8 k-points, moved a quarter of a step off Γ. The learned potential PET-MAD relaxed all 3 distinct arrangements of the added and missing atoms. It then searched for distortions from 40 shaken starts, and PBEsol relaxed its lowest 3 minima and went on from the lowest. As the cell repeats, its added Ta and Al atoms form endless rows of sites under 4 Å apart. Each functional relaxed the atoms and the lattice itself, and went on downhill wherever a vibration at Γ was unstable, alone or with a strain, whose stiffness was taken from the learned potential. So only distortions with this cell's period were tried. Force constants are by central differences: along all 117 directions in PBEsol, and along the soft and polar ones (17 in r²SCAN+rVV10 and 25 in the LDA) in the others, with PBEsol's between the rest. Optical permittivities and Born charges are by perturbation theory, which VASP doesn't have for meta-GGAs. So each permittivity that is labelled r²SCAN+rVV10 has that functional's structure and forces, but PBEsol's optical part and Born charges on that structure. For fields of 1 MV/cm, the atoms are relaxed at fixed strain under the field's forces on their zero-field Born charges, with the symmetry that the field leaves. Gaps are on a finer mesh through Γ. A hybrid's is for the r²SCAN+rVV10 structure, as PBEsol's gap there plus the hybrid's change from it on a coarse mesh. The dielectric-dependent hybrid is PBE0 with its share of exact exchange set to 1 over PBEsol's mean optical permittivity there.", "definitions": "Permittivities are relative and at fixed strain, for one domain with classical ions at 0 K, and have no part from moving walls, hopping defects or carriers. a, b and c are the conventional axes of the ideal perovskite structure, as this cell deforms them. Where it shears them, values along a, b and c are along the three perpendicular directions that lie nearest to them. A mean is a third of the trace. A numerical range is for every force constant being 0.1 eV/Å² stiffer or softer, and a permittivity is given as over a value where a direction that carries a dipole is too flat to resolve. The permittivity between two fields is the change in electric displacement over the change in field, each applied to the relaxed cell. An axis's soft mode is the lowest transverse vibration that gives at least a tenth of the ions' permittivity along it, or else the one that gives most. Where several give about a tenth, a slight change in the forces can change which that is. A negative frequency is an imaginary one. A polar distortion is one that allows a polarisation which the ions on their ideal sites wouldn't, and may be only a dopant's off-centring. Shifts are from the nearest ideal sites, less the anions' mean shift. Their polarisation has no part from the electrons, and includes that of the atoms that move around a dopant or vacancy, which isn't ferroelectricity. Space groups hold within 0.012 Å, and coordinations are Hoppe's effective ones. A cell's framework is the bonds of the cations on Ti's sites, up to 1.3 times each one's mean length. The cell counts as its phase while it keeps most of the ideal framework's bonds, gains few others, and keeps roughly its shape, so it may be tilted, distorted, or rebuilt around a dopant.", "known_errors": ["Against measurements, where the first method is judged by marks that were set beforehand. In these checks alone, a cell with any polar distortion counts as having a 1/ε of 0, since none of the measured crystals is ferroelectric.", "1/ε of titanates and KTaO₃ at room temperature, in r²SCAN+rVV10, PBEsol and the LDA: 5 values are off by a mean 46%, 61% and 32%, or with signs −43%, −61% and −12% (mark 20%). That misses. Scored again afterwards, with each polar cell's own permittivity: 5 values are off by a mean 36%, 42% and 32%, or with signs −33%, −41% and −12%.", "1/ε of rutile, titanates and BaZrO₃ under 50 K, in r²SCAN+rVV10, PBEsol and the LDA: 6 values are off by a mean 32%, 49% and 31%, or with signs −27%, −49% and −2.7% (mark 20%). That misses.", "1/ε between undoped oxides or their axes, in r²SCAN+rVV10, PBEsol and the LDA: 20 changes are off by 23%, 24% and 26% of their mean size (mark 50%); the sign is right in 20, 20 and 20 of 20 (mark 80%). That passes. Scored again afterwards, with each polar cell's own permittivity: 20 changes are off by 24%, 26% and 26% of their mean size; the sign is right in 20, 19 and 20 of 20.", "1/ε with doping or alloying, in rutile, perovskites and MgO, where Al in rutile has only a sign, in r²SCAN+rVV10, PBEsol and the LDA: 7 changes are off by 132%, 122% and 136% of their mean size (mark 50%); the sign is right in 8, 5 and 7 of 10 (mark 80%). That misses. Scored again afterwards, with each polar cell's own permittivity: 7 changes are off by 62%, 72% and 63% of their mean size; the sign is right in 8, 6 and 7 of 10.", "Whether a crystal, alloy or strained film is ferroelectric when cold, in r²SCAN+rVV10, PBEsol and the LDA: it's right in 17, 15 and 17 of 19 (mark 80%). That passes.", "SrTiO₃'s permittivity between ±1 MV/cm at room temperature, from a fit that is probably extrapolated, and which of two directions in rutile a field lowers more, in r²SCAN+rVV10, PBEsol and the LDA: 1 value is off by 39%, 54% and 17%, or with signs 39%, 54% and 17% (mark 30%); the sign is right in 1, 1 and 1 of 1 (mark 100%). That misses.", "Undoped oxides' soft modes at room temperature, in r²SCAN+rVV10, PBEsol and the LDA: 11 values are off by a mean 17%, 27% and 15%, or with signs −14%, −27% and −9% (mark 15%). That misses.", "Undoped oxides' lattice constants at room temperature, in r²SCAN+rVV10, PBEsol and the LDA: 12 values are off by a mean 0.2%, 0.3% and 1.2%, or with signs −0.2%, −0.3% and −1.2% (mark 0.5%). That passes.", "Undoped oxides' optical permittivity, which for the first method is PBEsol's on its structure, in r²SCAN+rVV10, PBEsol and the LDA: 7 values are off by a mean 15%, 16% and 15%, or with signs 15%, 16% and 15% (mark 10%). That misses.", "Undoped oxides' gaps, mostly optical ones, in HSE06, the dielectric-dependent hybrid, r²SCAN+rVV10, PBEsol and the LDA: 18 values are off by a mean 8%, 6%, 29%, 42% and 40%, or with signs −2.6%, 3.0%, −29%, −42% and −40% (mark 10%); 11 changes are off by 38%, 20%, 38%, 48% and 43% of their mean size (mark 50%); the sign is right in 10, 11, 10, 9 and 10 of 11 (mark 80%). That passes.", "Undoped SrTiO₃ is slightly ferroelectric here in r²SCAN+rVV10 and PBEsol, but not in the LDA, so a change that undoes this can raise its permittivity. The real crystal isn't polar even when cold, because of its ions' quantum motion, which is left out here.", "A ferroelectric cell's permittivity is that of one frozen domain. So a dopant or strain that makes it more polar can lower it here, and yet raise it at room temperature, by bringing the Curie point nearer. No such permittivity has a check against measurements.", "A finer k-mesh moved a soft mode's force constant by up to 0.1 eV/Å² in rutile, anatase and SrTiO₃, which is about 3% of a permittivity of 100, and 30% of one of 1,000. Equivalent axes can differ by as much. Four cases were repeated whole on finer meshes, which moved their gaps by under 1%.", "In the first 63 repeats in Quantum ESPRESSO, with other potentials, PBEsol's 1/ε differed by a median 3%. Soft crystals differed more: KTaO₃'s permittivity was about 330 here and 2,500 there, and BaO's 109 and 75.", "A doped cell is one arrangement, and not an average over them. So the arrangement, and the cell's shape, can decide the sign of a change, and of a trend with the share.", "The learned potential slightly favours polar forms. Of the first 135 cells that were searched again from another seed, two ended lower, by 1 and 4 meV per formula unit. "], "doubts": ["Some of these results are doubtful; see the notes after them."], "static_permittivity_along_a_b_c": {"r²SCAN+rVV10": [100, 331, 102], "PBEsol": [96.0, 490, 96.9], "LDA": [141, 184, 146]}, "mean_static_permittivity": {"r²SCAN+rVV10": 178, "LDA": 157}, "principal_static_permittivities": {"r²SCAN+rVV10": [94.3, 107, 331], "PBEsol": [90.4, 103, 490], "LDA": [131, 156, 184]}, "optical_permittivity_along_a_b_c": {"PBEsol on the r²SCAN+rVV10 structure": [5.71, 5.86, 5.71], "PBEsol": [5.68, 5.85, 5.68], "LDA": [5.75, 5.88, 5.75]}, "along b (the most polarisable axis in PBEsol)": {"static_permittivity's_numerical_range": {"r²SCAN+rVV10": [290, 386], "PBEsol": [402, 640], "LDA": [171, 199]}, "permittivity_between_fields_of_±1_MV_per_cm": {"r²SCAN+rVV10": 147, "PBEsol": 157, "LDA": 126}, "polarisation_gained_in_each_field_uC_per_cm2": {"r²SCAN+rVV10": [12.95, 12.95], "PBEsol": [13.83, 13.83], "LDA": [11.03, 11.03]}, "energy_stored_in_each_field_J_per_cm3": {"r²SCAN+rVV10": [4.76, 4.76], "PBEsol": [4.67, 4.67], "LDA": [4.61, 4.61]}}, "soft_mode_along_a_b_c_per_cm": {"r²SCAN+rVV10": [104, 76, 103], "PBEsol": [126, 63, 98], "LDA": [84, 100, 84]}, "its_share_of_the_ions'_permittivity": {"r²SCAN+rVV10": [0.15, 0.93, 0.19], "PBEsol": [0.13, 0.86, 0.12], "LDA": [0.25, 0.7, 0.46]}, "the_cell's_lowest_and_highest_optical_vibration_per_cm": {"PBEsol": [51, 855]}, "gap_eV": {"r²SCAN+rVV10": 2.3, "PBEsol": 1.96, "LDA": 1.91, "HSE06": 3.42, "dielectric-dependent hybrid": 3.48}, "dielectric-dependent_hybrid's_share_of_exact_exchange": 0.174, "space_group": {"r²SCAN+rVV10": "Pm, with a polar distortion", "PBEsol": "Pm, with a polar distortion", "LDA": "Pm, with a polar distortion"}, "a_b_c_A": {"r²SCAN+rVV10": [3.889, 3.906, 3.889], "PBEsol": [3.884, 3.904, 3.883], "LDA": [3.844, 3.874, 3.844]}, "angles_deg": {"r²SCAN+rVV10": [90.0, 90.0, 90.0], "PBEsol": [90.0, 90.0, 90.0], "LDA": [90.0, 90.0, 90.0]}, "volume_per_formula_unit_A3": {"r²SCAN+rVV10": 59.08, "PBEsol": 58.88, "LDA": 57.25}, "mean_polar_shift_of_Ti_along_a_b_c_A": {"r²SCAN+rVV10": [-0.029, 0.0, -0.027], "PBEsol": [-0.034, 0.0, -0.032], "LDA": [-0.02, 0.0, -0.019]}, "polarisation_of_the_ions'_shifts_by_formal_charges_uC_per_cm2": {"r²SCAN+rVV10": 4.8, "LDA": 3.5}, "mean_angle_at_the_anions_that_join_octahedra_deg": {"r²SCAN+rVV10": 173.0, "PBEsol": 171.8, "LDA": 171.6}, "what_explains_them_in_r²SCAN+rVV10": {"by_element": {"Sr": {"mean_bond_A": 2.726, "shortest_bond_A": 2.622, "coordination": 11.3, "largest_shift_A": 0.09, "mean_PBEsol_born_charge_along_a_b_c_e": [2.54, 2.59, 2.54]}, "Ti": {"mean_bond_A": 1.95, "shortest_bond_A": 1.882, "largest_shift_A": 0.08, "mean_PBEsol_born_charge_along_a_b_c_e": [6.69, 7.23, 6.69]}, "Ta": {"mean_bond_A": 1.971, "shortest_bond_A": 1.964, "coordination": 6.0, "largest_shift_A": 0.01, "mean_PBEsol_born_charge_along_a_b_c_e": [7.95, 6.17, 7.96]}, "Al": {"mean_bond_A": 1.934, "shortest_bond_A": 1.932, "coordination": 6.0, "largest_shift_A": 0.02, "mean_PBEsol_born_charge_along_a_b_c_e": [4.09, 3.88, 4.09]}, "O": {"largest_shift_A": 0.28, "mean_PBEsol_born_charge_along_a_b_c_e": [-3.02, -3.09, -3.02]}}, "framework's_bonds": {"ideal": 48, "lost": 0, "new": 0}, "valence_edge": {"over_the_mean_potential_at_the_oxygen_cores_eV": 122.31, "elements'_shares": {"O": 0.97}}, "conduction_edge": {"over_the_mean_potential_at_the_oxygen_cores_eV": 124.61, "elements'_shares": {"Ti": 0.94}}}, "changes": {"from": "perovskite SrTiO₃, stress-free", "1000 over the mean static permittivity": {"r²SCAN+rVV10": 4.1, "PBEsol": 1.3, "LDA": 4.9, "methods_agree_on_the_sign": "yes"}, "the permittivity between fields of ±1 MV/cm along the most polarisable axis": {"r²SCAN+rVV10": -92.0, "PBEsol": -110.0, "LDA": -69.0, "methods_agree_on_the_sign": "yes"}, "the gap, in eV": {"r²SCAN+rVV10": -0.08, "PBEsol": -0.16, "LDA": -0.07, "HSE06": -0.07, "dielectric-dependent hybrid": 0.06, "methods_agree_on_the_sign": "no"}}, "r²SCAN+rVV10_structure": {"cell_A": [[7.779, 0.0, 0.001], [0.0, 7.812, 0.0], [0.001, 0.0, 7.778]], "fractional_positions": {"Sr": "0.9984 0.9896 0.9989; 0.9984 0.9895 0.4988; 0.9984 0.5104 0.9989; 0.9984 0.5105 0.4988; 0.4990 0.9894 0.0000; 0.5000 0.9896 0.4980; 0.4990 0.5106 0.0000; 0.5000 0.5104 0.4980", "Ti": "0.2434 0.2500 0.2509; 0.2490 0.7500 0.2498; 0.7446 0.2500 0.2423; 0.7485 0.2500 0.7438; 0.7493 0.7500 0.2491; 0.7493 0.7500 0.7493", "Ta": "0.2501 0.2500 0.7498", "Al": "0.2497 0.7500 0.7496", "O": "0.2164 0.2500 0.0015; 0.0038 0.2500 0.2854; 0.2519 0.0015 0.2503; 0.2874 0.2500 0.5000; 0.9999 0.2500 0.7165; 0.2503 0.9973 0.7501; 0.2564 0.7500 0.9987; 0.0000 0.7500 0.2434; 0.2519 0.4985 0.2503; 0.2438 0.7500 0.5011; 0.0011 0.7500 0.7563; 0.2503 0.5027 0.7501; 0.7853 0.2500 0.0022; 0.5025 0.2500 0.2182; 0.7520 0.9998 0.2516; 0.7183 0.2500 0.5037; 0.5013 0.2500 0.7874; 0.7500 0.0015 0.7519; 0.7434 0.7500 0.0015; 0.5016 0.7500 0.2566; 0.7520 0.5002 0.2516; 0.7566 0.7500 0.4999; 0.4987 0.7500 0.7437; 0.7500 0.4985 0.7519"}}, "notes_on_the_results": {"doubts": ["In PBEsol a vibration that carries a dipole is so soft that the static permittivity along b (the most polarisable axis in PBEsol) is uncertain by more than 20%.", "The functionals differ more than twofold on the static permittivity along b (the most polarisable axis in PBEsol).", "In r²SCAN+rVV10, PBEsol and the LDA the cell is polar, so its permittivity may be a frozen ferroelectric's, and far from that at room temperature."]}, "run_times": ["a search with the learned potential PET-MAD (40 atoms): 280 s on 16 vCPUs (AMD EPYC).", "PBEsol relaxation in VASP, 4 runs (40 atoms): 287 to 614 s each on 32 vCPUs (AMD EPYC, Intel Xeon).", "PBEsol forces on displaced atoms in VASP, 8 runs (40 atoms): 1,028 to 2,164 s each on 32 vCPUs (AMD EPYC, Intel Xeon).", "r²SCAN+rVV10 relaxation in VASP (40 atoms): 929 s on 32 vCPUs (Intel Xeon).", "PBEsol permittivity and Born charges by perturbation theory in VASP, 2 runs (40 atoms): 1,220 to 2,309 s each on 32 vCPUs (AMD EPYC).", "r²SCAN+rVV10 forces on displaced atoms in VASP, 5 runs (40 atoms): 780 to 1,215 s each on 32 vCPUs (AMD EPYC).", "r²SCAN+rVV10 relaxation under constant forces in VASP, 2 runs (40 atoms): 1,324 to 1,559 s each on 32 vCPUs (AMD EPYC).", "r²SCAN+rVV10 levels on a fine mesh in VASP (40 atoms): 702 s on 32 vCPUs (AMD EPYC).", "PBEsol relaxation under constant forces in VASP (40 atoms): 732 s on 32 vCPUs (AMD EPYC).", "PBEsol levels on a fine mesh in VASP, 2 runs (40 atoms): 376 to 719 s each on 32 vCPUs (AMD EPYC, Intel Xeon).", "LDA relaxation in VASP (40 atoms): 523 s on 32 vCPUs (AMD EPYC).", "LDA forces on displaced atoms in VASP, 4 runs (40 atoms): 363 to 1,142 s each on 32 vCPUs (AMD EPYC).", "LDA permittivity and Born charges by perturbation theory in VASP (40 atoms): 1,128 s on 32 vCPUs (AMD EPYC).", "LDA relaxation under constant forces in VASP (40 atoms): 549 s on 32 vCPUs (AMD EPYC).", "LDA levels on a fine mesh in VASP (40 atoms): 420 s on 32 vCPUs (Intel Xeon).", "HSE06 single point in VASP (40 atoms): 2,191 s on 32 vCPUs (Intel Xeon).", "dielectric-dependent hybrid single point in VASP (40 atoms): 1,640 s on 32 vCPUs (Intel Xeon)."]}